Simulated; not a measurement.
{"formula": "Ca5YMg4", "space_group": "Pmmm", "property": "electric field gradients and quadrupole couplings", "method": {"name": "r²SCAN", "program": "dft", "known_error": "In our tests on 74 crystals, none a known magnet or with a U, 83 quadrupole couplings lay typically 10% from the measured ones, but small ones can be far off, and in four salts with nearly degenerate d orbitals Fe's Mössbauer splittings were mostly 1.6 to 3 times too large."}, "notes": ["The gradients are for atoms at rest. Vzz is the tensor's principal value of largest size. A coupling is the size of eQVzz/h, for the isotope's tabulated quadrupole moment Q (Stone, IAEA, INDC(NDS)-0833, 2021). A site's number counts its element's sites in the structure's order.", "The gradients are those of the magnetic state, whose order, uneven filling of the orbitals or slight distortion can give a site a gradient or an asymmetry that the structure's symmetry forbids. Where it makes a site's atoms differ, the largest is given. An NQR line leaves out the hyperfine field of that order, which would split it.", "The remaining notes are on the crystal's structure and ground state.", "r²SCAN can give a metal moments that are too large, or that the real one lacks, and can choose the wrong order."], "caution": "Some of these results are doubtful; see the notes after them.", "structure": {"cell": {"a": 3.914, "b": 7.919, "c": 21.071}, "sites": [["Ca", "1a", 0, 0, 0], ["Ca", "1e", 0, 0.5, 0], ["Ca", "2q", 0, 0, 0.1894], ["Ca", "2q", 0, 0, 0.3865], ["Ca", "2r", 0, 0.5, 0.1927], ["Ca", "2r", 0, 0.5, 0.3788], ["Y", "2p", 0.5, 0.2703, 0.5], ["Mg", "4v", 0.5, 0.2389, 0.288], ["Mg", "4v", 0.5, 0.253, 0.0947]], "relaxed_in": "r²SCAN", "starting_structure": "a calculated one from the Alexandria database"}, "values": {"sites": {"Ca1": {"Vzz_1e21_V_per_m2": null}, "Ca2": {"Vzz_1e21_V_per_m2": null}, "Ca3": {"Vzz_1e21_V_per_m2": -0.36, "asymmetry": 0.34, "isotope": "43Ca", "quadrupole_coupling_size_MHz": 0.355, "highest_NQR_line_MHz": 0.075}, "Ca4": {"Vzz_1e21_V_per_m2": 0.31, "asymmetry": 0.71, "isotope": "43Ca", "quadrupole_coupling_size_MHz": 0.308, "highest_NQR_line_MHz": 0.062}, "Ca5": {"Vzz_1e21_V_per_m2": -0.15, "asymmetry": 0.98, "isotope": "43Ca", "quadrupole_coupling_size_MHz": 0.15, "highest_NQR_line_MHz": 0.029}, "Ca6": {"Vzz_1e21_V_per_m2": 0.07, "asymmetry": 0.18, "isotope": "43Ca", "quadrupole_coupling_size_MHz": 0.07, "highest_NQR_line_MHz": 0.015}, "Y": {"Vzz_1e21_V_per_m2": 3.11, "asymmetry": 0.24}, "Mg1": {"Vzz_1e21_V_per_m2": 0.04, "asymmetry": 0.98, "isotope": "25Mg", "quadrupole_coupling_size_MHz": 0.203, "highest_NQR_line_MHz": 0.054}, "Mg2": {"Vzz_1e21_V_per_m2": -0.02}}}, "ground_state": {"method": "r²SCAN", "program": "dft", "energy_above_hull_meV_per_atom": 56, "magnetic_order": "antiferromagnetic"}, "notes_on_the_results": {"notes": ["In 10²¹ V/m², Vzz comes out as +0.2 (asymmetry 0.79) at Ca1 and +0.13 (asymmetry 0.07) at Ca2. That isn't given as a value, since it changes much with the k-points.", "At Mg1, a coarser mesh of k-points changes the gradient by 65%.", "At Mg2, a coarser mesh of k-points changes the gradient by 197%.", "At Ca3, Ca4, Ca5, Ca6 and Y, a coarser mesh of k-points may change the gradient by up to a quarter, or by 0.04 × 10²¹ V/m² where it is small.", "At Mg2 the asymmetry comes out as 0.64, with Vzz along c, and 25Mg's coupling and highest NQR line as 0.077 and 0.022 MHz. Only Vzz is given as a value, and it shows only that the gradient is near zero, since in a metal so small a one may be mostly the k-mesh's noise.", "Where the asymmetry is near 1, Vzz's sign and axis say little.", "The remaining notes are on the crystal's structure and ground state.", "The crystal's relaxation began in space group P4/mmm with 10 atoms in the primitive cell, and didn't keep that symmetry.", "Against the structure on which the magnetic orders were first compared, the lowest one's relaxation shifts atoms by up to 0.16 Å."]}, "run_times": {"this_property": ["r²SCAN single point with electric field gradients, 2 runs (40 atoms, spin-polarised): 2.8 min (84 k-points) and 4.3 min (54 k-points) on 16 vCPUs (AMD EPYC)."]}}